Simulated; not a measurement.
{"material": "amorphous SiO₂/largely crystalline HfO₂ with an oxide layer of Mg, at 3.6×10¹⁴ cations/cm²", "family": "thinner and thicker dipole layers between amorphous silica and largely crystalline hafnia", "design": {"dopant": "Mg", "codopant": null, "share": 50, "cations": 4}, "added_cations_1e14_per_cm2": {"Mg": 3.63}, "method": "Learned potentials made this structure. NEP89 quenched the two films, and PET-MAD relaxed them, and then, with every mass set to 25 u, melted the middle of the stack at 5000 K, held it at 3200 K for 4.5 ps, cooled it to 1400 K in 9 ps and then to 100 K, and relaxed it. r²SCAN at 500 eV (PAW, Γ point, dipole correction) then relaxed it for up to 12 steps, towards 0.12 eV/Å. Atoms tagged 0 stayed where the potentials put them, and those tagged 2 moved as one body. The undoped stacks' and crystalline oxides' values were calculated beforehand in the DFT code, with the same PAW files. A threshold shift is the vacuum step of a blank, which is the same stack with a layer of HfO₂, less this stack's. The blank's layer has as many cations as this one. What HSE06 adds to the blank is taken from a blank with eight. No cell was tested for whether bonds still join the silica to the hafnia.", "check_against_measurements": "At this dose the method failed its check. With La, Al and Y, mean shifts from the blank were 0.165 V off, where predicting no shift gives 0.166, though the three came out in the measured order. From the stack with no layer, which wasn't the check's zero, they were 0.05 V off. The measured values were interpolated or scaled from other doses, and the other elements and quantities are unchecked at this one. Measured with Mg alone, in other stacks: −0.2 V (Ritzenthaler et al., ICICDT 2015) and −0.5 V (Sato et al., VLSI Symposium 2008), both at unknown doses.", "limits": "There is no silicon channel, gate metal or fixed charge, and the layer was put at the interface by hand. The potentials have no explicit long-range electrostatics. PET-MAD's energies favour large dipoles more than r²SCAN's do, so it probably exaggerates differences between layers. The slab's free faces can set its gap. The melt's height is fixed by an assumed volume for each oxide, which the added thickness mostly repeats.", "note": "This is one small glass. Its step scatters from glass to glass by 0.6 to 1.2 V, depending on the layer, so only the mean of many is a prediction. A state's shares are as the DFT code divides it among the atoms, and another division would give other shares.", "zero_of_the_shifts": "The blank only adds HfO₂ to HfO₂, which should shift nothing, yet its vacuum step lies 0.21 ± 0.05 V from that of the stack with no layer, for an unknown cause. So the zero of these shifts is unsure by about that much, and those from the blank were mostly more negative than the measured ones.", "threshold_shift_of_all_cells_V": {"mean": -0.235, "standard_error": 0.078, "cells": 127, "mean_from_the_stack_with_no_layer": -0.021}, "r2SCAN": {"vacuum_step_hafnia_less_silica_eV": -2.841, "slab_gap_eV": 3.105, "highest_filled_state_shares": {"Si": 0.04, "O": 0.94, "Hf": 0.0, "Mg": 0.02}, "lowest_empty_state_shares": {"Si": 0.0, "O": 0.39, "Hf": 0.61, "Mg": 0.0}, "threshold_shift_V": 0.868, "largest_force_left_eV_per_angstrom": 0.108, "dopants": {"Mg": {"effective_coordination_number": 4.03, "oxygen_bond_angstrom": 2.041, "share_of_its_oxygens_on_Si": 0.73, "share_of_its_oxygens_on_Hf": 0.45}}, "Si_O_Si_bridges": 39, "oxygens_on_one_Si": 18, "O_O_bonds": 0}, "structure_from_the_learned_potentials": {"cell_angstrom": [10.5, 10.5, 27.0], "elements": "Si O O O O O Si Si Si O O Si O O O O Si O Si O O Si Si O O O Si O O Si O O Si Si O Si O Si O O Si Si Si O O O O O Si O O O O O O O O O Si O O O Si O Si O Si O O O Si O Hf Hf Hf O O O O O O O O O O O O Hf Hf Hf O O Hf Hf Hf O Hf Hf O Hf Hf O O O O O Hf O O O Hf Hf O Hf O O O Hf O Hf O O O O O O O O Hf O O O O O O Hf Hf Hf O Hf O O O O Mg Mg O O O O Mg Mg", "tags": "11100010111010010101100000010100011110001100100101010010101101101001010122221122211221111112112221212121112211112111221221111222221221212221112211111111", "positions_angstrom": [[9.376, 5.93, 11.008], [8.951, 5.078, 9.673], [4.801, 0.273, 9.806], [1.648, 9.165, 5.446], [3.771, 7.743, 5.068], [7.476, 1.032, 5.709], [5.53, 3.176, 12.411], [8.667, 5.42, 8.122], [8.837, 5.508, 16.046], [9.316, 1.688, 12.198], [6.384, 4.314, 11.688], [5.131, 8.196, 5.855], [8.076, 9.513, 12.178], [7.151, 5.95, 8.002], [3.136, 3.356, 7.011], [0.712, 2.922, 11.113], [9.757, 3.975, 6.1], [8.63, 5.321, 12.28], [4.71, 3.02, 6.983], [6.313, 6.83, 14.418], [1.865, 4.298, 9.217], [0.182, 9.459, 6.062], [2.316, 7.725, 5.764], [6.136, 0.165, 7.731], [9.752, 8.157, 5.724], [8.655, 4.036, 7.288], [6.038, 0.501, 6.171], [1.437, 0.569, 12.262], [9.465, 2.635, 5.294], [1.422, 4.347, 10.779], [4.958, 1.707, 6.045], [1.26, 6.576, 5.345], [10.224, 6.617, 5.91], [2.281, 9.947, 13.171], [7.475, 10.072, 16.985], [5.238, 1.88, 9.884], [1.258, 8.667, 13.281], [5.891, 5.716, 7.013], [1.317, 1.88, 8.313], [0.708, 3.971, 6.817], [6.356, 10.478, 9.283], [3.505, 5.07, 13.01], [0.189, 0.71, 8.472], [9.818, 6.382, 7.481], [4.321, 6.384, 12.663], [0.458, 9.828, 7.638], [9.933, 0.17, 5.346], [6.857, 1.439, 9.958], [9.016, 1.282, 6.062], [4.637, 2.436, 11.26], [6.062, 6.858, 5.839], [10.473, 0.553, 10.067], [9.345, 1.273, 7.683], [4.539, 5.926, 7.905], [3.586, 7.606, 9.707], [2.402, 7.455, 7.374], [8.938, 7.479, 10.777], [9.585, 5.311, 5.171], [0.268, 1.388, 11.458], [4.397, 2.241, 16.142], [4.741, 8.423, 7.426], [6.733, 2.242, 13.034], [7.646, 8.441, 11.055], [5.104, 2.772, 8.528], [2.609, 5.518, 15.886], [5.697, 9.625, 5.348], [1.774, 3.389, 7.882], [0.481, 5.645, 11.106], [5.662, 4.224, 6.413], [9.843, 5.868, 14.87], [3.788, 7.325, 8.181], [7.262, 9.233, 9.675], [4.362, 4.526, 21.492], [7.862, 9.778, 21.51], [6.112, 1.862, 20.396], [7.862, 0.746, 20.118], [2.634, 7.331, 18.36], [4.601, 7.859, 16.005], [6.114, 8.484, 21.88], [4.363, 3.273, 19.907], [7.866, 8.528, 19.925], [9.206, 0.287, 14.708], [10.373, 8.618, 15.939], [6.11, 5.673, 21.925], [6.109, 0.427, 21.932], [2.277, 9.743, 17.493], [6.059, 2.138, 18.194], [4.152, 8.58, 17.778], [6.085, 0.868, 16.195], [5.993, 6.304, 16.254], [4.595, 10.421, 17.129], [4.362, 0.746, 20.11], [0.549, 7.442, 14.609], [0.708, 3.187, 17.776], [4.362, 9.78, 21.507], [0.862, 0.747, 20.111], [0.862, 4.527, 21.498], [7.716, 3.436, 17.677], [4.364, 8.525, 19.924], [7.893, 0.54, 13.328], [7.86, 4.526, 21.496], [3.727, 9.291, 12.759], [2.612, 0.43, 21.928], [6.218, 10.371, 14.48], [8.043, 6.879, 16.552], [6.098, 4.689, 17.891], [2.614, 7.116, 20.405], [9.608, 3.234, 21.871], [0.77, 1.62, 16.488], [9.523, 4.549, 17.244], [4.478, 3.469, 17.753], [0.852, 8.312, 17.752], [9.615, 8.486, 21.881], [8.129, 8.42, 17.879], [1.778, 4.445, 16.735], [4.125, 5.207, 16.426], [7.863, 6.001, 20.112], [9.611, 1.864, 20.4], [6.089, 7.61, 18.148], [9.614, 7.117, 20.406], [2.614, 5.674, 21.925], [9.738, 7.207, 18.363], [9.785, 9.763, 18.062], [1.854, 6.975, 16.05], [2.64, 2.302, 18.202], [2.613, 3.234, 21.863], [0.857, 3.274, 19.914], [9.613, 0.429, 21.932], [2.612, 1.863, 20.394], [7.862, 3.274, 19.91], [2.46, 5.34, 14.27], [9.612, 5.674, 21.926], [0.864, 5.999, 20.111], [6.327, 7.686, 11.561], [0.862, 8.524, 19.924], [9.378, 0.622, 16.622], [0.862, 9.781, 21.506], [6.113, 7.116, 20.404], [6.111, 3.232, 21.865], [2.761, 0.881, 16.435], [7.49, 4.624, 15.813], [9.454, 2.144, 18.251], [4.363, 5.999, 20.107], [2.612, 8.486, 21.878], [8.173, 3.422, 11.944], [4.289, 7.901, 11.384], [7.808, 2.018, 16.239], [2.55, 0.158, 14.639], [2.678, 4.517, 11.752], [4.498, 3.838, 13.485], [5.156, 8.54, 14.145], [6.518, 6.038, 12.624]]}, "structure_after_r2SCAN": {"cell_angstrom": [10.5, 10.5, 27.0], "elements": "Si O O O O O Si Si Si O O Si O O O O Si O Si O O Si Si O O O Si O O Si O O Si Si O Si O Si O O Si Si Si O O O O O Si O O O O O O O O O Si O O O Si O Si O Si O O O Si O Hf Hf Hf O O O O O O O O O O O O Hf Hf Hf O O Hf Hf Hf O Hf Hf O Hf Hf O O O O O Hf O O O Hf Hf O Hf O O O Hf O Hf O O O O O O O O Hf O O O O O O Hf Hf Hf O Hf O O O O Mg Mg O O O O Mg Mg", "tags": "11100010111010010101100000010100011110001100100101010010101101101001010122221122211221111112112221212121112211112111221221111222221221212221112211111111", "positions_angstrom": [[9.402, 5.982, 10.983], [8.956, 5.088, 9.681], [4.864, 0.284, 9.849], [1.648, 9.165, 5.446], [3.771, 7.743, 5.068], [7.476, 1.032, 5.709], [5.552, 3.291, 12.355], [8.667, 5.42, 8.122], [8.86, 5.603, 15.974], [9.337, 1.804, 12.127], [6.38, 4.42, 11.59], [5.131, 8.196, 5.855], [8.193, 9.612, 12.131], [7.151, 5.95, 8.002], [3.136, 3.356, 7.011], [0.78, 3.001, 11.104], [9.757, 3.975, 6.1], [8.647, 5.389, 12.256], [4.71, 3.02, 6.983], [6.377, 6.895, 14.376], [1.879, 4.341, 9.184], [0.182, 9.459, 6.062], [2.316, 7.725, 5.764], [6.136, 0.165, 7.731], [9.752, 8.157, 5.724], [8.655, 4.036, 7.288], [6.038, 0.501, 6.171], [1.469, 0.672, 12.236], [9.465, 2.635, 5.294], [1.465, 4.429, 10.744], [4.958, 1.707, 6.045], [1.26, 6.576, 5.345], [10.224, 6.617, 5.91], [2.33, 10.048, 13.111], [7.494, 10.166, 16.882], [5.26, 1.902, 9.886], [1.327, 8.757, 13.225], [5.891, 5.716, 7.013], [1.317, 1.88, 8.313], [0.708, 3.971, 6.817], [6.406, 10.528, 9.274], [3.543, 5.212, 12.948], [0.189, 0.71, 8.472], [9.818, 6.382, 7.481], [4.355, 6.542, 12.655], [0.458, 9.828, 7.638], [9.933, 0.17, 5.346], [6.893, 1.496, 9.945], [9.016, 1.282, 6.062], [4.66, 2.491, 11.249], [6.062, 6.858, 5.839], [10.481, 0.594, 10.07], [9.345, 1.273, 7.683], [4.539, 5.926, 7.905], [3.591, 7.606, 9.709], [2.402, 7.455, 7.374], [8.965, 7.528, 10.748], [9.585, 5.311, 5.171], [0.3, 1.476, 11.421], [4.414, 2.34, 16.059], [4.741, 8.423, 7.426], [6.759, 2.367, 12.982], [7.712, 8.531, 11.038], [5.104, 2.772, 8.528], [2.617, 5.624, 15.811], [5.697, 9.625, 5.348], [1.774, 3.389, 7.882], [0.505, 5.71, 11.074], [5.662, 4.224, 6.413], [9.864, 5.967, 14.8], [3.788, 7.325, 8.181], [7.331, 9.292, 9.647], [4.375, 4.65, 21.411], [7.875, 9.903, 21.43], [6.125, 1.986, 20.315], [7.875, 0.871, 20.037], [2.651, 7.437, 18.284], [4.625, 7.959, 15.926], [6.126, 8.608, 21.799], [4.376, 3.397, 19.826], [7.879, 8.652, 19.844], [9.228, 0.424, 14.626], [10.389, 8.717, 15.847], [6.123, 5.798, 21.844], [6.122, 0.552, 21.851], [2.3, 9.845, 17.418], [6.07, 2.245, 18.123], [4.168, 8.689, 17.691], [6.101, 0.953, 16.088], [6.008, 6.4, 16.201], [4.617, 10.525, 17.051], [4.375, 0.87, 20.029], [0.569, 7.538, 14.527], [0.72, 3.286, 17.69], [4.374, 9.905, 21.426], [0.874, 0.871, 20.03], [0.875, 4.652, 21.417], [7.729, 3.532, 17.592], [4.377, 8.65, 19.843], [7.932, 0.66, 13.236], [7.873, 4.65, 21.415], [3.778, 9.424, 12.692], [2.625, 0.554, 21.847], [6.258, 10.462, 14.385], [8.063, 6.958, 16.507], [6.109, 4.785, 17.806], [2.626, 7.24, 20.324], [9.621, 3.358, 21.79], [0.787, 1.72, 16.42], [9.551, 4.645, 17.17], [4.491, 3.559, 17.666], [0.874, 8.417, 17.658], [9.628, 8.611, 21.8], [8.148, 8.529, 17.794], [1.79, 4.538, 16.647], [4.13, 5.315, 16.354], [7.876, 6.126, 20.031], [9.624, 1.989, 20.319], [6.102, 7.716, 18.077], [9.626, 7.242, 20.325], [2.627, 5.799, 21.844], [9.762, 7.322, 18.288], [9.797, 9.866, 17.97], [1.859, 7.077, 15.986], [2.66, 2.409, 18.133], [2.626, 3.359, 21.782], [0.87, 3.398, 19.833], [9.626, 0.554, 21.851], [2.625, 1.988, 20.313], [7.874, 3.399, 19.83], [2.475, 5.463, 14.194], [9.625, 5.799, 21.845], [0.876, 6.123, 20.03], [6.375, 7.837, 11.595], [0.875, 8.649, 19.843], [9.388, 0.734, 16.538], [0.875, 9.905, 21.426], [6.126, 7.241, 20.323], [6.124, 3.356, 21.784], [2.777, 0.983, 16.366], [7.521, 4.706, 15.75], [9.464, 2.251, 18.177], [4.376, 6.124, 20.026], [2.625, 8.611, 21.797], [8.18, 3.515, 11.798], [4.33, 8.035, 11.33], [7.808, 2.116, 16.163], [2.586, 0.25, 14.585], [2.743, 4.653, 11.68], [4.541, 3.987, 13.431], [5.215, 8.593, 14.036], [6.555, 6.129, 12.567]]}, "run_times": ["melt and quench of 2 cells with the learned potential PET-MAD, 64 runs (152 atoms): 2,771 to 5,399 s each on 4 vCPUs (AMD EPYC, Intel Xeon).", "r²SCAN relaxation, 128 runs (152 atoms): 72 to 537 s each on 16 vCPUs (AMD EPYC, Intel Xeon).", "HSE06 single point, 4 runs (152 atoms): 340 to 747 s each on 16 vCPUs (AMD EPYC, Intel Xeon)."]}